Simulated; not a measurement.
{"formula": "Na3Ca2RuO6", "space_group": "C2/m", "property": "orbital make-up of the electronic states", "method": {"name": "r²SCAN, with Löwdin's projections of the states", "program": "our DFT code", "known_error": "In our tests on 61 crystals, our DFT code and VASP agreed within 0.05 eV on a centre and 1 point on a share nine times in ten, but another choice of orbitals often changes a share by 10 to 60% of itself, and typically moves a centre by 0.1 eV, or by 0.3 for an early metal's d and 0.7 for a metal's p."}, "notes": ["Our DFT code projects the states on free atoms' orbitals, made orthogonal by Löwdin's method, and our own script averages over energy, so counts and shares are approximate.", "A shell's centre is the mean energy of the middle 80% of its filled states, over all its element's atoms, and its marks are the means around their 10% and 90% points. Its count includes its share of the bonds, so a formally empty shell has one too.", "What a shell has below the lowest energy that is counted, as in the 2s bands of N, O and F, is left out, so its count can be short.", "Energies are from the valence-band top, and states are counted down to −12 eV. A shell may have gaps between its marks, so its centre is a mean and needn't be a level. Weight in a distant band can pull a mark far out, and the centre too.", "The shares of the highest filled and the lowest empty state are means over any states that are degenerate with them. Those within 0.3 eV can differ, since a flatter band nearby can outweigh that state.", "The rest of the states lies in shells that aren't named, such as most elements' outer s, or in no orbital, as between the atoms. Most metals' empty p shells aren't projected on, so their neighbours' counts and shares take in part of that weight.", "The empty d shell of Ca is projected on for the shares, and not for the counts.", "The d shell of Ca is wide enough to take in part of the neighbours' states, so its weight in the filled states can be too high.", "The remaining notes are on the crystal's structure and ground state.", "r²SCAN can choose the wrong magnetic order, or give one to a crystal that really has none."], "caution": "The crystal's structure or ground state is in some doubt; see the notes after the results.", "values": {"filled_shells": {"Ru 4d": {"electrons_per_atom": 5.6, "centre_eV": -3.89, "lower_mark_eV": -5.1, "upper_mark_eV": -0.2}, "O 2p": {"electrons_per_atom": 5.2, "centre_eV": -2.17, "lower_mark_eV": -4.4, "upper_mark_eV": -0.8}}, "shares_within_0.3_eV_of_the_valence_band_top_percent": {"O 2p": 56, "Ru 4d": 38, "Ca 3d": 2, "the rest": 5}, "shares_within_0.3_eV_of_the_conduction_band_bottom_percent": {"Ru 4d": 63, "O 2p": 31, "Ca 3d": 2, "the rest": 4}, "shares_of_the_highest_filled_state_percent": {"O 2p": 59, "Ru 4d": 36, "Ca 3d": 1, "the rest": 3}, "shares_of_the_lowest_empty_state_percent": {"Ru 4d": 65, "O 2p": 27, "Ca 3d": 2, "the rest": 7}}, "structure": {"cell": {"a": 5.664, "b": 9.817, "c": 5.734, "beta": 109.45}, "sites": [["Na", "2a", 0, 0, 0], ["Na", "4g", 0, 0.3407, 0], ["Ca", "4h", 0, 0.1672, 0.5], ["Ru", "2d", 0, 0.5, 0.5], ["O", "4i", 0.279, 0, 0.7058], ["O", "8j", 0.2156, 0.3551, 0.7132]], "relaxed_in": "r²SCAN", "starting_structure": "a calculated one from the Alexandria database"}, "ground_state": {"method": "r²SCAN", "program": "our DFT code", "energy_above_hull_meV_per_atom": 0, "magnetic_order": "antiferromagnetic"}, "notes_on_the_results": {"notes": ["The remaining notes are on the crystal's structure and ground state.", "Without a U, the gap in r²SCAN of a compound with moments on an open d shell can be several times too narrow.", "The ground state leaves out spin–orbit coupling, which is strong on Ru, and can change or remove the moments, and with them the order and any gap."]}, "run_times": {"this_property": ["Our DFT code, r²SCAN single point with density of states, 2 runs (24 atoms, 80 k-points, 640-point k-mesh for the density of states, spin-polarised): 50 to 52 s each on 16 vCPUs (AMD EPYC).", "Of these, the runs added for the analysis of the shells (methods run: r²SCAN) used 13 vCPU-minutes.", "Of these, the runs added for the analysis of the band edges (methods run: r²SCAN) used 14 vCPU-minutes.", "A calculation may also rest on runs that weren't added for it."]}}